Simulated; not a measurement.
{"formula": "BaAuF4", "space_group": "I4/mcm", "property": "effective masses", "method": {"name": "r²SCAN without spin–orbit coupling or phonons, as the bare bands' conductivity masses, averaged over each edge's carriers at 300 K", "program": "The DFT code and BoltzTraP2 26.3.1"}, "notes": ["A carrier's mass is the harmonic mean over directions.", "The distance to the next band is the least at one k-point, among the states within 0.1 eV of the edge.", "Spin–orbit coupling on its heavy atoms can change the masses markedly.", "Spin–orbit coupling splits a degenerate valence top, and can make the holes' density-of-states mass lighter.", "The moments are held in their order, which a real crystal may have lost at 300 K. Another order, even of nearly the same energy, can halve or double a heavy mass.", "Values are capped at 50 mₑ. A heavier mass is only rough, and the interpolation's noise can make it far too light.", "The remaining notes are on the crystal's structure and ground state.", "With spin–orbit coupling a gap in r²SCAN is usually too narrow, so it needn't be nearer the real one than the gap without.", "r²SCAN can choose the wrong magnetic order, or give one to a crystal that really has none."], "caution": "Some of these results are doubtful; see the notes after them.", "values": {"electron_mass_mₑ": 30, "electron_masses_by_direction_mₑ": {"in the ab plane": 25, "along c": "over 50"}, "electron_density_of_states_mass_mₑ": 17, "effective_density_of_conduction_states_at_300_K_per_cm3": 1.8e+21, "distance_to_the_next_conduction_band_of_its_spin_eV": 0.0, "hole_mass_mₑ": 23, "hole_masses_by_direction_mₑ": {"in the ab plane": 16, "along c": "over 50"}, "hole_density_of_states_mass_mₑ": 18, "effective_density_of_valence_states_at_300_K_per_cm3": 1.9e+21, "distance_to_the_next_valence_band_of_its_spin_eV": 0.0}, "structure": {"cell": {"a": 6.178, "c": 11.395}, "sites": [["Ba", "4a", 0, 0, 0.25], ["Au", "4d", 0, 0.5, 0], ["F", "16l", 0.1732, 0.6732, 0.1288]], "relaxed_in": "r²SCAN", "starting_structure": "a calculated one from the Alexandria database"}, "ground_state": {"method": "r²SCAN", "program": "dft", "energy_above_hull_meV_per_atom": 71, "magnetic_order": "antiferromagnetic"}, "notes_on_the_results": {"notes": ["Electrons: 25.2 mₑ in the ab plane and 50 along c, with a harmonic mean of 30.2. Their density-of-states mass, with all bands and valleys, is 17.4 mₑ. Two bands of one spin meet at the edge, to within 5 meV.", "Holes: 15.7 mₑ in the ab plane and 750 along c, with a harmonic mean of 23.2. Their density-of-states mass, with all bands and valleys, is 18.0 mₑ. Two bands of one spin meet at the edge, to within 5 meV.", "The gap of these bands, 1.44 eV, is well under HSE06's, 2.99, so their edges may be other states than the real ones, or have other shapes.", "The magnetic cell is twice as large as the crystal's primitive cell. That folds the bands, so the next band can be the same one, brought from another wavevector.", "The remaining notes are on the crystal's structure and ground state.", "Without a U, the gap in r²SCAN of a compound with moments on an open d shell can be several times too narrow."], "on_the_method": {"known_error": "We have no test on magnets or on bands as narrow as its electrons' and holes', whose masses depend strongly on the functional, and whose real carriers often hop as small polarons."}}, "run_times": {"this_property": ["r²SCAN single point with band energies, 3 runs (24 atoms, 100 k-points, spin-polarised): from 14 s (bands at 1 k-point) to 29 s (bands at 46 k-points) on 16 vCPUs (AMD EPYC), summing to 61 s.", "BoltzTraP2, band interpolation and Boltzmann transport (24 atoms, 8 bands, 30 irreducible k-points): 3 s on 4 vCPUs (AMD EPYC).", "r²SCAN single point with band energies, 2 runs (24 atoms, 100 k-points, bands at 320 k-points, spin-polarised): 75 to 78 s each on 16 vCPUs (AMD EPYC).", "Together these used 57 vCPU-minutes."]}}